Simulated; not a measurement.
{"material": "W(110) on HfO₂(101) (tetragonal zirconia structure)", "family": "metal films on oxides and halides", "design": {"metal": "W(110)", "substrate": "t-HfO2(101)"}, "interface": "W(110) on HfO₂(101) (tetragonal zirconia structure)", "metal_structure": "bcc", "model": "A clean film on a clean face, at 0 K. It is strained to a common cell with at least six of its atoms to a layer, and never to a smaller one or a multiple of that, even where the two lattices match, so it usually meets the face at many different sites. The work of adhesion is the work to part them, or twice the metal's surface energy if that is less. The contact angle follows from it by the Young–Dupré equation.", "method": "r²SCAN+rVV10 with PAW at 450 eV, in the DFT code. The learned potential PET-MAD searched for the face's reconstruction and the film's placing, and DFT relaxed the lowest that it found, with the ceramic's lower half held and the film's outer layers rigid. There is no dipole correction. Each material's crystal and surface energy, and an insulator's band edges, were calculated once beforehand, and aren't among this design's timed runs.", "check_against_measurements": {"summary": "The work of adhesion was compared with published wetting, mostly read at second hand (Harding 1970, Ogino 1973, Li 1992, Gladkikh 2015, and others). Nearly all is of liquid drops, whose works were divided by 0.78, the median ratio of the liquids' measured tensions to the calculated surface energies. On 46 pairs, changes were 0.73 J/m² off, against 0.84 for predicting none, but changes of substrate alone were no better than predicting none, and Fe, Co and Ni on silica came out about 1 J/m² too low. So the least change is supported only for a change of metal. A single contact angle, fitted to all pairs, does better, at 0.60. Pairs that reacted in the laboratory were left out, though some are allowed here, such as Ti on MgO. The angle was not scored, and the height and the barrier are unchecked. Three pairs that were found later, on Y₂O₃ and BaTiO₃, were missed by 0.4 to 0.6 J/m², and leave those figures nearly as they are. Only 16 of the listed crystals were compared, so the rest are unchecked, as are films of Sb, Bi and compounds.", "properties": {"work of adhesion": {"bar": "missed, with an error in a change of 0.73 J/m² where at most 0.45 was allowed, and 73% of signs right where 80% were needed", "least_change_taken_as_resolved": "0.8 J/m²"}}, "failed": {"a work of adhesion's change between two substrates": "an error in a change of 0.68 J/m², against a bar of 0.45 and 0.60 for predicting no change"}}, "known_limit": "The work to part is the strained film's, while the metal's surface energy is the unstrained one. The contact angle, the cap on the work of adhesion and any interface energy therefore mix the two, and may be biased where the strain changes the film's area by over 5%, as it does in this cell. The size of that bias wasn't calculated.", "work_of_adhesion_J_per_m2": 1.86, "work_to_part_J_per_m2": 1.86, "work_to_part_before_sides_relax_J_per_m2": 2.71, "work_to_part_by_PET_MAD_J_per_m2": 1.34, "given_back_as_sides_relax_J_per_m2": {"film": 0.24, "ceramic": 0.61}, "contact_angle_degrees": 122, "metal_surface_energy_J_per_m2": 3.91, "ceramic_surface_energy_mean_of_both_faces_J_per_m2": 1.57, "first_layer_above_highest_ceramic_atom_angstrom": 1.63, "first_layer_to_nearest_ceramic_atom": {"W–O": {"least_angstrom": 2.18, "mean_angstrom": 2.31, "film_atoms": 9, "film_atoms_near_the_least": 8, "near_means_within_angstrom": 0.35}, "W–Hf": {"least_angstrom": 2.86, "mean_angstrom": 3.07, "film_atoms": 9, "film_atoms_near_the_least": 9, "near_means_within_angstrom": 0.35}}, "in_the_top_angstrom_of_a_cell_of_the_bare_face": "2 O and 2 Hf", "area_angstrom2": 67.3, "film_principal_strains": [0.0564, 0.0016], "angle_as_laid_between_film_shortest_in_plane_bond_and_face_shortest_repeat_degrees": 14.1, "k_mesh": [4, 3, 1], "electron_barrier_with_HSE06_edges_eV": 2.11, "ceramic_HSE06_gap_on_its_mesh_eV": 6.36, "barrier_range_over_the_middle_atoms_eV": 0.46, "barrier_definition": "The bulk's HSE06 conduction edge, lined up on the electrostatic potential at the slab's middle atoms, less the slab's r²SCAN+rVV10 Fermi level. The range is the span of those atoms' line-ups. That span is between single sites of a thin, relaxed slab, and isn't the mean's error. In 173 test designs the innermost atoms alone moved the mean by at most about 0.25 eV.", "bulk_HSE06_and_r2SCAN_edges_seconds_on_16_CPUs": 11, "structure_relaxed_by_PET_MAD": {"cell_angstrom": [[-6.285, 3.569, 0.0], [-6.285, -7.137, 0.0], [0.0, 0.0, 27.167]], "elements": ["O", "O", "O", "O", "O", "O", "Hf", "Hf", "Hf", "Hf", "Hf", "Hf", "O", "O", "O", "O", "O", "O", "O", "O", "O", "O", "O", "O", "Hf", "Hf", "Hf", "Hf", "Hf", "Hf", "O", "O", "O", "O", "O", "O", "O", "O", "O", "O", "O", "O", "Hf", "Hf", "Hf", "Hf", "Hf", "Hf", "O", "O", "O", "O", "O", "O", "W", "W", "W", "W", "W", "W", "W", "W", "W", "W", "W", "W", "W", "W", "W", "W", "W", "W", "W", "W", "W", "W", "W", "W", "W", "W", "W", "W", "W", "W", "W", "W", "W", "W", "W", "W"], "positions_angstrom": [[-7.322, -1.971, 5.5], [-7.322, -5.54, 5.5], [-7.322, 1.598, 5.5], [-10.786, -3.613, 5.749], [-4.501, -0.045, 5.749], [-4.501, -3.613, 5.749], [-8.534, -3.506, 6.448], [-2.248, 0.063, 6.448], [-8.534, 0.063, 6.448], [-5.469, -5.418, 6.359], [-5.469, 1.719, 6.359], [-5.469, -1.849, 6.359], [-9.366, -1.778, 7.045], [-9.366, -5.347, 7.045], [-3.081, -1.778, 7.045], [-6.664, -3.693, 7.266], [-0.379, -0.125, 7.266], [-6.664, -0.125, 7.266], [-5.237, -5.47, 8.417], [-5.237, 1.667, 8.417], [-5.237, -1.901, 8.417], [-8.788, -3.569, 8.719], [-2.503, -0.0, 8.719], [-8.788, -0.0, 8.719], [-6.492, -3.569, 9.303], [-0.207, -0.0, 9.303], [-6.492, -0.0, 9.303], [-9.635, -1.784, 9.303], [-3.35, 1.784, 9.303], [-3.35, -1.784, 9.303], [-7.421, -1.802, 9.94], [-7.293, -5.315, 10.026], [-7.294, 1.713, 9.998], [-10.911, -3.636, 10.214], [-4.631, -0.124, 10.157], [-4.611, -3.621, 10.214], [-9.572, -1.792, 11.513], [-3.189, 1.594, 11.338], [-3.118, -1.719, 11.43], [-6.637, -3.403, 11.851], [-0.577, -0.066, 11.672], [-6.551, -0.204, 11.83], [-10.846, -3.548, 12.285], [-4.333, -0.032, 12.182], [-4.504, -3.63, 12.276], [-7.728, -1.784, 12.383], [-7.596, -5.366, 12.247], [-7.455, 1.626, 12.315], [-5.536, -5.391, 12.754], [-5.304, 1.774, 12.818], [-4.663, -1.815, 13.412], [-8.999, -3.81, 13.221], [-2.584, 0.36, 13.445], [-8.756, 0.053, 13.247], [-11.782, -4.95, 14.972], [-14.338, -4.37, 15.114], [-13.781, -7.314, 15.077], [-17.342, -4.131, 15.179], [-16.419, -6.71, 15.074], [-15.751, -9.764, 15.07], [-19.285, -6.445, 15.181], [-18.426, -9.144, 14.953], [-15.072, -1.706, 15.02], [-10.55, -3.698, 17.189], [-13.324, -3.254, 17.214], [-12.67, -6.04, 17.248], [-16.158, -2.852, 17.211], [-15.428, -5.634, 17.24], [-14.762, -8.438, 17.236], [-18.241, -5.26, 17.267], [-17.488, -8.053, 17.207], [-20.288, -7.658, 17.228], [-11.599, -4.866, 19.432], [-14.392, -4.47, 19.432], [-13.694, -7.246, 19.432], [-17.186, -4.073, 19.432], [-16.487, -6.849, 19.432], [-15.789, -9.625, 19.432], [-19.281, -6.452, 19.432], [-18.582, -9.228, 19.432], [-15.091, -1.694, 19.432], [-10.551, -3.677, 21.667], [-13.345, -3.28, 21.667], [-12.646, -6.056, 21.667], [-16.138, -2.884, 21.667], [-15.44, -5.66, 21.667], [-14.741, -8.435, 21.667], [-18.233, -5.263, 21.667], [-17.535, -8.039, 21.667], [-20.328, -7.642, 21.667]]}, "structure_relaxed_by_DFT": {"cell_angstrom": [[-6.285, 3.569, 0.0], [-6.285, -7.137, 0.0], [0.0, 0.0, 27.167]], "elements": ["O", "O", "O", "O", "O", "O", "Hf", "Hf", "Hf", "Hf", "Hf", "Hf", "O", "O", "O", "O", "O", "O", "O", "O", "O", "O", "O", "O", "Hf", "Hf", "Hf", "Hf", "Hf", "Hf", "O", "O", "O", "O", "O", "O", "O", "O", "O", "O", "O", "O", "Hf", "Hf", "Hf", "Hf", "Hf", "Hf", "O", "O", "O", "O", "O", "O", "W", "W", "W", "W", "W", "W", "W", "W", "W", "W", "W", "W", "W", "W", "W", "W", "W", "W", "W", "W", "W", "W", "W", "W", "W", "W", "W", "W", "W", "W", "W", "W", "W", "W", "W", "W"], "positions_angstrom": [[-7.322, -1.971, 5.5], [-7.322, -5.54, 5.5], [-7.322, 1.598, 5.5], [-10.786, -3.613, 5.749], [-4.501, -0.045, 5.749], [-4.501, -3.613, 5.749], [-8.534, -3.506, 6.448], [-2.248, 0.063, 6.448], [-8.534, 0.063, 6.448], [-5.469, -5.418, 6.359], [-5.469, 1.719, 6.359], [-5.469, -1.849, 6.359], [-9.366, -1.778, 7.045], [-9.366, -5.347, 7.045], [-3.081, -1.778, 7.045], [-6.664, -3.693, 7.266], [-0.379, -0.125, 7.266], [-6.664, -0.125, 7.266], [-5.237, -5.47, 8.417], [-5.237, 1.667, 8.417], [-5.237, -1.901, 8.417], [-8.788, -3.569, 8.719], [-2.503, 0.0, 8.719], [-8.788, 0.0, 8.719], [-6.492, -3.569, 9.303], [-0.207, 0.0, 9.303], [-6.492, 0.0, 9.303], [-9.635, -1.784, 9.303], [-3.35, 1.784, 9.303], [-3.35, -1.784, 9.303], [-7.432, -1.807, 9.851], [-7.323, -5.317, 9.95], [-7.331, 1.715, 9.889], [-10.917, -3.625, 10.191], [-4.618, -0.086, 10.144], [-4.602, -3.622, 10.182], [-9.543, -1.797, 11.457], [-3.198, 1.67, 11.338], [-3.116, -1.719, 11.391], [-6.64, -3.413, 11.748], [-0.654, -0.08, 11.56], [-6.606, -0.201, 11.71], [-10.773, -3.578, 12.266], [-4.348, -0.018, 12.191], [-4.51, -3.664, 12.254], [-7.718, -1.808, 12.357], [-7.59, -5.404, 12.229], [-7.488, 1.626, 12.289], [-5.536, -5.425, 12.622], [-5.352, 1.783, 12.69], [-4.685, -1.821, 13.327], [-8.935, -3.734, 13.175], [-2.592, 0.336, 13.367], [-8.747, 0.017, 13.189], [-11.753, -4.969, 14.877], [-14.333, -4.4, 15.032], [-13.747, -7.331, 15.021], [-17.341, -4.14, 15.114], [-16.41, -6.742, 14.99], [-15.78, -9.742, 15.028], [-19.254, -6.443, 15.118], [-18.435, -9.151, 14.863], [-15.093, -1.709, 14.965], [-10.548, -3.703, 17.101], [-13.333, -3.274, 17.101], [-12.657, -6.054, 17.156], [-16.152, -2.873, 17.142], [-15.435, -5.663, 17.152], [-14.755, -8.429, 17.157], [-18.231, -5.29, 17.18], [-17.501, -8.081, 17.128], [-20.298, -7.668, 17.144], [-11.593, -4.881, 19.341], [-14.386, -4.484, 19.341], [-13.688, -7.26, 19.341], [-17.18, -4.088, 19.341], [-16.482, -6.863, 19.341], [-15.783, -9.639, 19.341], [-19.275, -6.467, 19.341], [-18.577, -9.242, 19.341], [-15.085, -1.709, 19.341], [-10.546, -3.691, 21.576], [-13.339, -3.295, 21.576], [-12.641, -6.07, 21.576], [-16.132, -2.898, 21.576], [-15.434, -5.674, 21.576], [-14.736, -8.449, 21.576], [-18.228, -5.277, 21.576], [-17.529, -8.053, 21.576], [-20.323, -7.656, 21.576]]}, "notes_on_the_results": {"warnings": ["The ceramic's top, from which the height is taken, is at its highest O, and 0.27 Å above the bare face's. Of the atoms in its outer 1 Å, 2 of 6 O have risen by 0.27 to 0.47 Å, 2 of 6 Hf have risen by 0.14 to 0.20 Å and 2 of 6 O have sunk by 0.17 to 0.24 Å. The rest have kept their heights within 0.1 Å."]}, "run_times": ["search of a film's placings with PET-MAD (90 atoms): 71 s on 16 vCPUs (Intel Xeon).", "r²SCAN+rVV10 relaxation of a slab, 5 runs (36 to 90 atoms): 42 to 751 s each on 16 vCPUs (AMD EPYC).", "r²SCAN+rVV10 levels of a slab (90 atoms): 201 s on 16 vCPUs (Intel Xeon)."]}